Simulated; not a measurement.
{"formula": "ZrS2", "space_group": "P-3m1", "property": "the gap and the moments in HISS, a hybrid with two range separations", "method": {"name": "a middle-range hybrid, starting from the crystal as relaxed in r²SCAN+rVV10", "program": "dft", "run_in": "HISS", "in_general": "HISS has exact exchange only at middle range (Lucero et al., 2012). Spin–orbit coupling and zero-point motion are left out. Allowing for those, in our tests it usually beat HSE06 in main-group semiconductors above 1.5 eV (tetrahedral ones mostly within 0.3), copper and silver halides, and wide-gap ionic crystals, though there it stays too narrow. Narrower gaps were too wide, and transition-metal oxides' by up to 3 eV. The DFT code gives the levels and the moments, and our own scripts find the band edges among them.", "caveats": ["The authors of HISS fitted its three parameters partly to the band gaps of a small set of solids, and this crystal may have been among them."]}, "notes": ["The DFT code calculated the crystal as relaxed in r²SCAN+rVV10, with no atom moved, in HISS, which has exact exchange only at middle range, on PBE: at most 36%, where two electrons are 0.8 Å apart, and none where they meet or are far apart."], "values": {"band_gap_by_HISS_in_eV": 2.06, "excess_of_the_least_direct_gap_over_the_band_gap_by_HISS_in_eV": 0.79}, "structure": {"cell": {"a": 3.674, "c": 5.86}, "sites": [["Zr", "1a", 0, 0, 0], ["S", "2d", "1/3", "2/3", 0.2462]], "relaxed_in": "r²SCAN+rVV10", "starting_structure": "a calculated one from the Materials Project"}, "notes_on_the_results": {"notes": ["Band gap (HISS): 2.06 eV, indirect, from a point near k = (0.06, 0.03, 0) to L. The least direct gap is 2.86 eV, at Γ. r²SCAN+rVV10's own gap is 1.16 eV, and its least direct gap is 1.80 eV. Here k is in the reciprocal axes of the conventional cell."]}, "run_times": {"this_calculation": ["HISS single point with band energies (3 atoms, 288 k-points, bands at 3 k-points): 34 s on 16 vCPUs (Intel Xeon)."]}}